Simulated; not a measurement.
{"formula": "La2ScRh4Si3", "space_group": "P-4m2", "property": "optical response and colour of a metal", "method": {"name": "r²SCAN", "program": "dft", "known_error": "In our tests on 21 metals, its reflectance near 633 nm missed the measured one by 4 percentage points in the median, but by 19 to 28 in copper, TiN and AuAl₂, and in an earlier test by 38 in VN."}, "notes": ["The spectrum is that of independent particles, without local fields or spin–orbit coupling. The free electrons' damping isn't calculated, but taken as 0.1 eV. The transitions between bands are smeared by 0.1 eV, and their lifetimes, which would smooth peaks and dips, are left out.", "A reflectance is a flat surface's at normal incidence, and the colour is that of its mirror reflection in daylight. They and ε are means over polarisations. The film is free-standing and has that mean ε, and the sunlight is AM1.5G. The sphere is far smaller than the wavelength, and a value for a range is a mean over photon energy. The dip is the lowest clear local minimum from 390 to 750 nm, and its place is only rough.", "r²SCAN misplaces the f levels of La, so the transitions from or to them are unreliable.", "The lowest plasmon is taken as the first energy at which ε₁ rises through zero with an ε₂ under 2, or under 5 if that zero is sharp. The strongest peak of energy loss can lie far higher. Over 8 eV ε₁ often grazes zero, so the plasmon can be many eV wide, and another zero could have counted. Its energy hasn't been tested against measurement."], "values": {"unscreened_plasma_energy_of_free_electrons_eV": 3.41, "least_unscreened_plasma_energy_over_polarisations_eV": 2.9, "polarisation_of_plasmon_and_onset": "across c", "lowest_plasmon_eV": 15.24, "interband_onset_eV": null, "reflectance_percent": {"450 nm": 43, "550 nm": 45, "633 nm": 45, "650 nm": 44}, "permittivity_at_633_nm": {"ε1": 6.5, "ε2": 16}, "dip_in_reflectance": {"wavelength_nm": 440, "reflectance_percent": 42}, "interband_ε2": {"0.5 eV": 47, "0.75 eV": 38, "1 eV": 30, "1.25 eV": 25, "1.5 eV": 16, "2 eV": 16, "3 eV": 16, "5 eV": 9.5}, "colour_CIELAB": {"L*": 73, "a*": -2, "b*": 1, "C*": 2}, "sunlight_absorbed_by_an_opaque_piece_percent": 48, "daylight_through_a_10_nm_film_percent": 28, "width_of_hyperbolic_range_eV": 0.0, "absorption_of_a_small_sphere_in_water_um2_per_um3": {"400 to 700 nm": 13, "700 to 1350 nm": 6.8}, "mean_interband_ε2_from_800_to_2500_nm": 30}, "structure": {"cell": {"a": 4.151, "c": 10.634}, "sites": [["La", "2g", 0, 0.5, 0.2582], ["Sc", "1a", 0, 0, 0], ["Rh", "1c", 0.5, 0.5, 0.5], ["Rh", "1d", 0, 0, 0.5], ["Rh", "2g", 0, 0.5, 0.8517], ["Si", "1b", 0.5, 0.5, 0], ["Si", "2g", 0, 0.5, 0.6181]], "relaxed_in": "r²SCAN", "starting_structure": "a calculated one from the Alexandria database"}, "ground_state": {"method": "r²SCAN", "program": "dft", "energy_above_hull_meV_per_atom": 17, "magnetic_order": "none"}, "notes_on_the_results": {"notes": ["The free electrons' plasma energy is 3.41 eV (3.6 across c and 2.9 along c). The plasmon is given for light polarised across c, where the crystal conducts best. That polarisation's ε₁ first rises through zero at 0.93 eV, but with an ε₂ of 27 that is too damped to count as a plasmon. The lowest zero that is sharp, or has little loss, is the plasmon at 15.24 eV.", "Up to 8 eV, the mean ε₂ of the transitions between bands has a local peak of 18 at 2.4 eV. For light polarised across c, the ε₂ of the transitions between bands is already over 1 at 0.3 eV, the lowest energy that is looked at, so no onset is given. A clear window, in which it stays under 1 just above the plasmon, is looked for only where the plasmon lies under 5 eV.", "At 633 nm, depending on the polarisation, it reflects 46% across c and 44% along c, a contrast of 3 points by the unrounded values.", "The absorption of a small sphere of it in water has no strong, clear peak between 0.5 and 5 eV, but rises to 50 μm² per μm³ by 5 eV. The sphere's plasmon needs ε₁ near −3.5 and a small ε₂.", "From 0.94 eV to 1.82 eV, ε₁ is negative for one polarisation and positive for another, and that is the widest of several such stretches. But to count as hyperbolic it has to be larger in size than ε₂ in both, and no such range is 0.05 eV wide. Within that stretch it comes nearest at 1.64 eV, where ε is 4.8 + 13i across c and −5.5 + 15i along c."]}, "run_times": {"this_property": ["r²SCAN single point with independent-particle optics (10 atoms, 324 k-points, 162-point k-mesh for the optics, 162 bands, k·p interpolation between the k-points): 2.3 min on 4 vCPUs (AMD EPYC)."]}}